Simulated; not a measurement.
{"material": "amorphous Al₂Ti₂O₇ on 4H-SiC", "family": "amorphous insulators on GaN and silicon carbide", "design": {"channel": "4H-SiC", "host": "Ti", "guest": "Al", "share": 0.5, "nitrogen": 0}, "what": "one cell of amorphous Al₂Ti₂O₇", "formula": "Al20Ti20O70", "method": "Quenched from the melt with the learned potential PET-MAD, which also gave the vibrations, and relaxed with its cell in r²SCAN (our DFT code). The gap with vibrations is from one snapshot, so its difference from the gap at rest is noisy. A gap is at Γ. It passes over one filled level for every 20 anions, and up to as many empty ones that are spread over fewer than ten atoms. The optical permittivity is from r²SCAN in VASP.", "check_against_measurements": {"summary": "Barriers for holes were compared with 18 photoemission values from three groups, mostly of simple oxides on GaN. A change of insulator within one group's values was 0.63 eV off, against 1.03 eV for predicting no change, but among the metal oxides alone it was hardly better than predicting no change. Barriers for electrons failed the same check (1.6 eV off, no better than no change), and oxynitrides, the interface's own dipole and the other properties are unchecked.", "properties": {"barrier for holes": {"bar": "missed, with an error in a change of 0.63 eV, where 0.5 was allowed and predicting no change gives 1.03", "least_change_taken_as_resolved": "0.65 eV"}}, "failed": {"barrier for electrons": "an error in a change of 1.63 eV, against a bar of 0.50 and 1.60 for predicting no change"}}, "known_limit": "Against 12 measured cases on GaN and SiC, ten of this method's conduction edges were within about 0.8 eV, as often high as low. MgO's was about 3 eV too low, and that of an oxide of Al and Ti 1.5 eV too high. So a change in the barrier for electrons between insulators was no better than predicting none.", "caveats": ["By our own rule, a cell is partly crystallised if its cations' strongest Bragg peak is over half a perfect crystal's. Glassy ones have 0.15 to 0.4 of it, and some lie between.", "The hybrid's gaps of these glasses can miss those of real films by about 2 eV either way. Silica's is 9.9 eV against a measured 8.9 (Afanas'ev and Stesmans, 2000), and MgO's barriers on GaN are 2.3 eV for holes and 0.1 for electrons, against a measured 1.2 and 2.8 (Supardan and colleagues, 2019)."], "quench_ps": 14.1, "partly_crystallised": false, "density_g_cm3": 3.017, "optical_permittivity_zz": 3.559, "gap_ev": {"r2scan": 3.486, "hse06": 4.776, "dielectric_dependent_pbe0": 5.859, "dielectric_dependent_pbe0_with_vibrations": 5.558}, "cations": {"Al": {"anions_around": 4.35, "median_bond_angstrom": 1.788}, "Ti": {"anions_around": 5.3, "median_bond_angstrom": 1.928}}, "largest_force_left_ev_angstrom": 0.049, "structure_from_learned_potential": {"lattice_angstrom": [[11.378, 0.0, 0.0], [0.0, 11.378, 0.0], [0.0, 0.0, 11.378]], "sites_fractional": [["O", 0.6666, 0.4795, 0.2765], ["O", 0.1883, 0.2849, 0.9279], ["O", 0.2504, 0.227, 0.498], ["O", 0.1382, 0.9644, 0.2094], ["O", 0.1094, 0.7554, 0.9489], ["Al", 0.8725, 0.0219, 0.9], ["O", 0.7512, 0.7731, 0.6687], ["O", 0.9944, 0.7506, 0.1643], ["O", 0.3523, 0.951, 0.6171], ["Ti", 0.9959, 0.9286, 0.182], ["O", 0.3468, 0.7701, 0.0503], ["Al", 0.3144, 0.5114, 0.1336], ["O", 0.0108, 0.2118, 0.0846], ["O", 0.9281, 0.5373, 0.1498], ["Al", 0.6899, 0.9843, 0.0431], ["O", 0.7645, 0.8629, 0.1351], ["Al", 0.387, 0.8914, 0.7589], ["Ti", 0.3126, 0.6171, 0.3973], ["Al", 0.2576, 0.0766, 0.5707], ["Ti", 0.177, 0.3325, 0.3696], ["Al", 0.7913, 0.6308, 0.6375], ["O", 0.2669, 0.1733, 0.7116], ["O", 0.2451, 0.1121, 0.0549], ["Al", 0.059, 0.8942, 0.9055], ["O", 0.1116, 0.0433, 0.6058], ["O", 0.527, 0.8075, 0.5241], ["O", 0.9266, 0.5801, 0.5759], ["O", 0.9656, 0.8721, 0.3453], ["O", 0.1851, 0.5763, 0.0663], ["O", 0.4616, 0.16, 0.0187], ["O", 0.8546, 0.3452, 0.8694], ["Al", 0.8706, 0.9828, 0.3908], ["O", 0.0696, 0.3749, 0.2568], ["O", 0.3049, 0.3549, 0.1318], ["O", 0.8629, 0.3317, 0.6107], ["O", 0.9039, 0.1153, 0.7764], ["Ti", 0.3196, 0.6014, 0.7035], ["Ti", 0.1995, 0.3074, 0.6306], ["Ti", 0.9847, 0.9694, 0.6473], ["O", 0.6939, 0.4698, 0.9859], ["Ti", 0.5956, 0.4988, 0.1061], ["O", 0.4508, 0.528, 0.0616], ["O", 0.4147, 0.1624, 0.2559], ["O", 0.0848, 0.3757, 0.506], ["O", 0.3284, 0.6314, 0.2319], ["Ti", 0.2642, 0.6992, 0.944], ["O", 0.6402, 0.2174, 0.3634], ["Al", 0.9393, 0.4301, 0.5232], ["Ti", 0.8081, 0.6987, 0.1262], ["O", 0.9479, 0.9047, 0.8012], ["O", 0.2814, 0.5477, 0.8671], ["O", 0.6272, 0.0301, 0.2035], ["O", 0.6662, 0.649, 0.1224], ["Ti", 0.1632, 0.2463, 0.0907], ["Al", 0.9739, 0.7217, 0.3205], ["O", 0.2519, 0.6519, 0.5596], ["Ti", 0.9134, 0.2721, 0.7467], ["Ti", 0.8244, 0.5023, 0.9011], ["Al", 0.543, 0.6547, 0.542], ["O", 0.133, 0.0232, 0.861], ["O", 0.8218, 0.6797, 0.3068], ["O", 0.8696, 0.4542, 0.3855], ["Ti", 0.0779, 0.6677, 0.5706], ["Ti", 0.1391, 0.466, 0.8228], ["O", 0.304, 0.758, 0.791], ["Ti", 0.2404, 0.1308, 0.874], ["O", 0.5474, 0.9323, 0.019], ["O", 0.7389, 0.9411, 0.8964], ["O", 0.6905, 0.5996, 0.5159], ["Ti", 0.6736, 0.8823, 0.7564], ["Al", 0.674, 0.3238, 0.2652], ["O", 0.1121, 0.5808, 0.7195], ["O", 0.0347, 0.8108, 0.6014], ["Al", 0.3779, 0.7852, 0.2127], ["O", 0.8197, 0.3011, 0.2048], ["O", 0.6569, 0.9941, 0.6467], ["O", 0.2853, 0.0138, 0.4213], ["Al", 0.6249, 0.9303, 0.5143], ["Al", 0.9243, 0.4132, 0.2427], ["Ti", 0.4159, 0.0092, 0.0287], ["Al", 0.3954, 0.8973, 0.4681], ["Al", 0.8752, 0.1694, 0.141], ["Al", 0.5463, 0.1105, 0.3175], ["O", 0.7946, 0.1011, 0.0279], ["O", 0.7761, 0.5495, 0.765], ["O", 0.2717, 0.4548, 0.3664], ["O", 0.0143, 0.5051, 0.9212], ["Al", 0.7508, 0.5595, 0.3761], ["O", 0.528, 0.8389, 0.781], ["O", 0.8969, 0.058, 0.2526], ["Ti", 0.0299, 0.6171, 0.0454], ["O", 0.7306, 0.9107, 0.4004], ["O", 0.8679, 0.6628, 0.9796], ["O", 0.5645, 0.3345, 0.1536], ["O", 0.457, 0.5873, 0.4354], ["Al", 0.4314, 0.2592, 0.1329], ["O", 0.8873, 0.019, 0.5354], ["O", 0.3573, 0.9983, 0.871], ["O", 0.5315, 0.7886, 0.2502], ["O", 0.971, 0.956, 0.0186], ["Ti", 0.6506, 0.8806, 0.2573], ["O", 0.188, 0.1941, 0.2654], ["O", 0.4687, 0.6085, 0.6708], ["Ti", 0.27, 0.0553, 0.2681], ["O", 0.3662, 0.947, 0.1837], ["O", 0.5177, 0.9964, 0.419], ["O", 0.0709, 0.3325, 0.7374], ["O", 0.077, 0.6509, 0.4066], ["O", 0.3321, 0.7908, 0.3716], ["O", 0.2785, 0.4301, 0.6818]]}, "structure_after_r2scan": {"lattice_angstrom": [[11.426, 0.157, 0.051], [0.157, 11.175, 0.249], [0.051, 0.249, 11.289]], "sites_fractional": [["O", 0.6611, 0.4792, 0.2762], ["O", 0.1878, 0.2907, 0.9142], ["O", 0.2508, 0.231, 0.4916], ["O", 0.1483, 0.9582, 0.2142], ["O", 0.1136, 0.746, 0.9483], ["Al", 0.8707, 0.0238, 0.9007], ["O", 0.7392, 0.7938, 0.63], ["O", 0.0006, 0.745, 0.1688], ["O", 0.3548, 0.9463, 0.6216], ["Ti", 0.0068, 0.9239, 0.1853], ["O", 0.3457, 0.785, 0.0476], ["Al", 0.3059, 0.5042, 0.1677], ["O", 0.0134, 0.2193, 0.0797], ["O", 0.9171, 0.5355, 0.1446], ["Al", 0.6891, 0.9924, 0.0481], ["O", 0.7627, 0.868, 0.1422], ["Al", 0.3935, 0.8827, 0.7637], ["Ti", 0.2954, 0.6305, 0.3989], ["Al", 0.2586, 0.0761, 0.5707], ["Ti", 0.1782, 0.3319, 0.3596], ["Al", 0.7865, 0.6442, 0.6216], ["O", 0.2646, 0.1701, 0.7062], ["O", 0.2424, 0.1077, 0.0415], ["Al", 0.0543, 0.885, 0.9023], ["O", 0.109, 0.0527, 0.5954], ["O", 0.5233, 0.7913, 0.5303], ["O", 0.9231, 0.5936, 0.5607], ["O", 0.9713, 0.8639, 0.3495], ["O", 0.1847, 0.5695, 0.0783], ["O", 0.4666, 0.1557, 0.0202], ["O", 0.8522, 0.3599, 0.87], ["Al", 0.8723, 0.9763, 0.39], ["O", 0.0628, 0.3746, 0.2574], ["O", 0.3052, 0.349, 0.1183], ["O", 0.8612, 0.3455, 0.6108], ["O", 0.9076, 0.1207, 0.7754], ["Ti", 0.3185, 0.5956, 0.7105], ["Ti", 0.1951, 0.3117, 0.6248], ["Ti", 0.9843, 0.9792, 0.6482], ["O", 0.6817, 0.4862, 0.9762], ["Ti", 0.5899, 0.5082, 0.1065], ["O", 0.4392, 0.5399, 0.084], ["O", 0.4153, 0.1649, 0.26], ["O", 0.0891, 0.3863, 0.499], ["O", 0.3124, 0.65, 0.2341], ["Ti", 0.2715, 0.6898, 0.9572], ["O", 0.6363, 0.217, 0.3702], ["Al", 0.9423, 0.4395, 0.5185], ["Ti", 0.8104, 0.7024, 0.128], ["O", 0.9387, 0.903, 0.8034], ["O", 0.2783, 0.5358, 0.8721], ["O", 0.6282, 0.0394, 0.2031], ["O", 0.6699, 0.6531, 0.1218], ["Ti", 0.167, 0.2468, 0.0794], ["Al", 0.979, 0.7111, 0.3267], ["O", 0.2531, 0.6644, 0.569], ["Ti", 0.9105, 0.2831, 0.7487], ["Ti", 0.8192, 0.5191, 0.9026], ["Al", 0.5303, 0.6341, 0.5408], ["O", 0.1378, 0.0052, 0.846], ["O", 0.8265, 0.6755, 0.309], ["O", 0.8659, 0.4488, 0.3834], ["Ti", 0.0816, 0.6713, 0.5818], ["Ti", 0.1417, 0.4521, 0.8347], ["O", 0.3111, 0.7504, 0.8011], ["Ti", 0.2383, 0.1172, 0.8654], ["O", 0.5535, 0.9249, 0.0278], ["O", 0.733, 0.9544, 0.896], ["O", 0.6829, 0.5927, 0.5129], ["Ti", 0.674, 0.8868, 0.7593], ["Al", 0.6715, 0.3216, 0.2647], ["O", 0.1076, 0.5792, 0.7214], ["O", 0.0374, 0.8181, 0.6094], ["Al", 0.3813, 0.79, 0.2136], ["O", 0.8168, 0.298, 0.2037], ["O", 0.6374, 0.9944, 0.6467], ["O", 0.2943, 0.0157, 0.4255], ["Al", 0.6412, 0.8968, 0.5267], ["Al", 0.9173, 0.4087, 0.2407], ["Ti", 0.4214, 0.0042, 0.0269], ["Al", 0.4038, 0.8932, 0.4748], ["Al", 0.8796, 0.1703, 0.1361], ["Al", 0.5473, 0.1098, 0.324], ["O", 0.7975, 0.1062, 0.0259], ["O", 0.7807, 0.5827, 0.7645], ["O", 0.2729, 0.4549, 0.3251], ["O", 0.0185, 0.5009, 0.9282], ["Al", 0.7461, 0.5561, 0.3733], ["O", 0.5358, 0.8303, 0.7924], ["O", 0.9047, 0.0547, 0.2499], ["Ti", 0.032, 0.6133, 0.0472], ["O", 0.7379, 0.8987, 0.4002], ["O", 0.8716, 0.6743, 0.9778], ["O", 0.5658, 0.3363, 0.1493], ["O", 0.4359, 0.5751, 0.4404], ["Al", 0.4361, 0.2586, 0.1292], ["O", 0.8841, 0.0204, 0.5331], ["O", 0.3643, 0.9989, 0.866], ["O", 0.5335, 0.7808, 0.2552], ["O", 0.9763, 0.9551, 0.0186], ["Ti", 0.6438, 0.8836, 0.2644], ["O", 0.1871, 0.1933, 0.2579], ["O", 0.468, 0.5903, 0.6789], ["Ti", 0.2747, 0.055, 0.2711], ["O", 0.3747, 0.952, 0.186], ["O", 0.5304, 0.9785, 0.4148], ["O", 0.0668, 0.3346, 0.7317], ["O", 0.0957, 0.6472, 0.4099], ["O", 0.3342, 0.796, 0.3768], ["O", 0.277, 0.4271, 0.6791]]}, "run_times": ["r²SCAN and HSE06 on the channel's crystal in our DFT code (8 atoms): 8 s on 16 vCPUs (Intel Xeon).", "melt, quench and vibrations of the glass with PET-MAD, 6 runs (110 atoms): 818 to 1,363 s each on 4 vCPUs (Intel Xeon).", "r²SCAN relaxation of the glass in our DFT code, 6 runs (110 atoms): 114 to 442 s each on 16 vCPUs (AMD EPYC, Intel Xeon).", "levels of the glass in our DFT code, once with HSE06 and twice with dielectric-dependent PBE0, 6 runs (110 atoms): 258 to 387 s each on 16 vCPUs (AMD EPYC, Intel Xeon).", "melt and quench of the insulator on the channel with PET-MAD, 10 runs (290 atoms): 735 to 1,549 s each on 16 vCPUs (AMD EPYC, Intel Xeon).", "r²SCAN relaxation of the stack in our DFT code, 10 runs (386 atoms): 196 to 386 s each on 16 vCPUs (AMD EPYC)."]}